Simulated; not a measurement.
{"formula": "Cu4O3", "space_group": "I4_1/amd", "property": "lattice thermal conductivity", "of": {"temperature_K": 600}, "method": {"name": "the phonons' Boltzmann equation with three-phonon, four-phonon and isotope scattering but none by spins, and wave-like tunnelling between branches, on forces from r²SCAN", "program": "The DFT code, phono3py 4.13 and FourPhonon 1.3, with our own scripts for the force constants", "known_error": "In our test of r²SCAN near 300 K on 44 crystals that are bonded in three dimensions, it lay typically 13% above single crystals' measured values and 50% above polycrystals', and one in ten was off by a factor of 2. None of those was a metal or a magnet, or held hydrogen."}, "notes": ["The conductivity is a mean over directions, for the perfect lattice as it is at 0 K, whether or not that survives to this temperature.", "The force constants were fitted to the forces in 38 randomly displaced supercells, with Born charges found by perturbation theory with PBEsol+U, on the crystal as relaxed in that.", "The strongest bonds set the cubic forces' share, which says little of a loosely held atom.", "The carriers' medians are weighted by the heat that each mode carries, and that of the free path needn't be the product of the other two. These medians follow whichever modes still carry the heat, so more scattering can raise them.", "Branches are counted from the lowest at each wavevector.", "The phonons' mesh has 490 wavevectors, and a listed mode's share of the heat is that of all its equivalent wavevectors together. The modes nearest Γ also stand for the longer waves that the mesh misses, so their shares, and those of the lowest frequencies, depend on the mesh. The four-phonon rates are sampled at random, so the lifetime and share of a mode that is scattered mostly that way can be far off.", "Tunnelling between branches is in the conductivity, and is left out of the shares of the heat and of the medians. Tunnelling isn't calculated again for any figure in grains, with one isotope or without four-phonon scattering.", "The grains' walls are taken to scatter every phonon.", "The heat capacity and the diffusivity too are the vibrations' alone.", "Wavevectors q are in the reciprocal axes of the conventional cell.", "The remaining notes are on the crystal's structure and ground state.", "r²SCAN binds monovalent Cu in oxides too weakly against divalent Cu and the metal, by about 0.1 eV for each Cu atom in our test against measurement. So it makes Cu₂O unstable against CuO and Cu, though the real one is stable.", "r²SCAN can choose the wrong magnetic order, or give one to a crystal that really has none."], "caution": "The crystal's structure or ground state is in some doubt; see the notes after the results.", "values": {"conductivity_W_per_m_K": 6.6, "conductivity_by_axis_W_per_m_K": {"a": 7.1, "b": 7.1, "c": 5.7}, "isotopically_pure_conductivity_W_per_m_K": 6.7, "conductivity_in_100_nm_grains_W_per_m_K": 5.1, "lattice_thermal_diffusivity_mm2_per_s": 2.0, "isochoric_heat_capacity_MJ_per_m3_K": 3.29, "heat_carriers": {"median_free_path_nm": 19, "median_speed_km_per_s": 2.1, "median_lifetime_ps": 8.2, "percent_of_heat_capacity_that_carries_half_the_heat": 2.3}, "frequency_below_which_heat_is_carried_cm-1": {"50%": 65, "90%": 204}, "percent_of_heat_by_frequency_cm-1": {"0 to 50": 38, "50 to 100": 37, "100 to 150": 7, "150 to 200": 7, "200 to 250": 5, "250 to 300": 3, "over 300": 4}, "percent_of_heat_by_branch": {"1": 23, "2": 23, "3": 18, "4": 3, "5": 3, "6": 4, "7 to 42": 26}, "modes_that_carry_the_most_heat": [{"branch": 3, "at": "q = (1/7, 0, 1/5)", "equivalent_wavevectors": 8, "frequency_cm-1": 57, "speed_km_per_s": 4.6, "lifetime_ps": 13, "percent_of_heat": 2.9}, {"branch": 1, "at": "q = (1/7, 0, 0)", "equivalent_wavevectors": 4, "frequency_cm-1": 10, "speed_km_per_s": 1.2, "lifetime_ps": 280, "percent_of_heat": 2.6}, {"branch": 3, "at": "q = (1/7, 0, 0)", "equivalent_wavevectors": 4, "frequency_cm-1": 45, "speed_km_per_s": 5.0, "lifetime_ps": 15, "percent_of_heat": 2.5}, {"branch": 1, "at": "q = (1/7, 0, 1/5)", "equivalent_wavevectors": 8, "frequency_cm-1": 15, "speed_km_per_s": 1.5, "lifetime_ps": 100, "percent_of_heat": 2.4}, {"branch": 2, "at": "q = (1/7, 0, 0)", "equivalent_wavevectors": 4, "frequency_cm-1": 13, "speed_km_per_s": 1.8, "lifetime_ps": 110, "percent_of_heat": 2.3}, {"branch": 3, "at": "q = (0, 0, 1/5)", "equivalent_wavevectors": 2, "frequency_cm-1": 45, "speed_km_per_s": 6.3, "lifetime_ps": 20, "percent_of_heat": 2.0}, {"branch": 2, "at": "q = (1/7, 0, 1/5)", "equivalent_wavevectors": 8, "frequency_cm-1": 30, "speed_km_per_s": 2.7, "lifetime_ps": 24, "percent_of_heat": 1.8}, {"branch": 2, "at": "q = (2/7, 1/7, 1/5)", "equivalent_wavevectors": 16, "frequency_cm-1": 49, "speed_km_per_s": 2.9, "lifetime_ps": 12, "percent_of_heat": 1.6}], "heat_capacity_weighted_anharmonic_linewidth_percent_of_frequency": 2.9, "that_linewidth_without_four_phonon_scattering_percent": 1.9, "cubic_forces_at_classical_thermal_displacements_percent_of_harmonic": 29, "four_phonon_percent_of_heat_carrying_phonons_scattering": 24, "tunnelling_percent_of_conductivity": 7}, "structure": {"origin_choice": 2, "cell": {"a": 5.799, "c": 9.845}, "sites": [["Cu", "8c", 0, 0, 0], ["Cu", "8d", 0, 0, 0.5], ["O", "4a", 0, 0.75, 0.125], ["O", "8e", 0, 0.25, 0.1366]], "relaxed_in": "r²SCAN", "starting_structure": "a measured one from the Crystallography Open Database"}, "ground_state": {"method": "r²SCAN", "program": "dft", "energy_above_hull_meV_per_atom": 13, "magnetic_order": "antiferromagnetic"}, "notes_on_the_results": {"notes": ["The forces are those of the antiferromagnetic state that was calculated, at 0 K. Its spins then have less symmetry than the crystal, so the fit averages the force constants over their domains, and misses the harmonic forces by 3.6%. Heat that the spins carry is left out, and so is their scattering of phonons. That scattering would lower the lattice's part, above all where the spins are disordered. In our test at 300 K, MnF₂, MnO and MnTe, and NiO and Fe₂O₃ with a U, came out at 0.7 to 1.4 times their measured conductivities, but Cr₂O₃ at 3.4 times.", "The conductivity would be 35% higher without four-phonon scattering, and unchanged in the relaxation-time approximation.", "Our own correction for the longest sound waves, which phono3py's mesh samples poorly, gives 9% of the conductivity.", "A separate calculation of its harmonic spectrum, by frozen waves, found no imaginary mode at its own wavevectors.", "The remaining notes are on the crystal's structure and ground state.", "In its magnetic order, a distortion strains the crystal by up to 0.4% and shifts atoms by up to 0.02 Å, which is averaged out in the structure that is given.", "Without a U, the gap in r²SCAN of a compound with moments on an open d shell can be several times too narrow."]}, "run_times": {"this_property": ["Drawing of randomly displaced supercells: 2 s on 4 vCPUs (AMD EPYC).", "r²SCAN single point, 42 runs (spin-polarised): from 2.5 min (112 atoms, 4 k-points) to 78 min (140 atoms, 12 k-points) on 16 vCPUs (AMD EPYC), summing to 8.4 h.", "PBEsol+U single point, 2 runs (28 atoms, 32 k-points, spin-polarised): 72 to 84 s each on 4 vCPUs (Intel Xeon).", "PBEsol+U single point (28 atoms, 128 k-points, spin-polarised): 78 s on 16 vCPUs (Intel Xeon).", "PBEsol+U search for the lowest filling of the orbitals (28 atoms, 8 k-points, spin-polarised, light settings): 38 s on 4 vCPUs (AMD EPYC).", "PBEsol+U relaxation (28 atoms, 32 k-points, spin-polarised, 9 steps): 1.9 min on 16 vCPUs (AMD EPYC).", "PBEsol+U single point with band energies, 3 runs (28 atoms, 128 k-points, spin-polarised): from 30 s (bands at 7 k-points) to 2.3 min (bands at 58 k-points) on 16 vCPUs, summing to 3.5 min.", "PBEsol+U DFPT permittivity and Born charges with their ground state (28 atoms, 60 k-points, 160-point k-mesh for the field's response in a reduced basis, spin-polarised): 8.4 min on 32 vCPUs (AMD EPYC).", "phono3py and FourPhonon, phonon Boltzmann transport with three-phonon scattering and randomly sampled four-phonon processes, after a fit of force constants to given forces (14 atoms, 490 three-phonon q-points): 3.1 min on 16 vCPUs (AMD EPYC).", "Together these used 142 vCPU-hours."]}}